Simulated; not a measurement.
{"formula": "Cu2ZnSiTeS3", "space_group": "Cm", "property": "spontaneous polarisation and its reversal", "method": {"name": "r²SCAN, with a search for a non-polar structure from which the Berry phase could be followed, at 0 K", "program": "The DFT code, with our own scripts for that search", "known_error": "The error of these figures isn't known, since our tests against measurement counted no such run."}, "notes": ["Of four far references that were found, DFT was given only the one that a learned potential, PET-OMat, chose after relaxing each itself. No value here is the potential's.", "References were sought only in the crystal's primitive cell. An antipolar order that needs a larger cell wasn't tried, and could lie far lower, even below the crystal.", "The search can miss a real ferroelectric, as in our tests it did NaNO₂, which reverses by turning its groups.", "The values leave out spin–orbit coupling.", "The remaining notes are on the crystal's structure and ground state.", "r²SCAN puts Cu's and Ag's filled d levels too high, so such a compound's gap is typically 0.6 to 1.1 eV too narrow, and can close."], "caution": "Some of these results are doubtful; see the notes after them.", "values": {"spontaneous_polarisation_μC_per_cm2": null, "switching_barrier_upper_bound_meV_per_atom": null, "polar_well_depth_upper_bound_meV_per_atom": null, "ideal_switching_field_upper_bound_MV_per_cm": null}, "structure": {"cell": {"a": 7.723, "b": 7.565, "c": 6.612, "beta": 124.77}, "sites": [["Cu", "4b", 0, 0.2187, 0], ["Zn", "2a", 0.4912, 0, 0.46], ["Si", "2a", 0.9632, 0, 0.4617], ["Te", "2a", 0.3554, 0, 0.7403], ["S", "2a", 0.8618, 0, 0.7052], ["S", "4b", 0.3581, 0.2681, 0.2246]], "relaxed_in": "r²SCAN", "starting_structure": "a calculated one from the Open Quantum Materials Database"}, "ground_state": {"method": "r²SCAN", "program": "dft", "energy_above_hull_meV_per_atom": 50, "magnetic_order": "none"}, "notes_on_the_results": {"notes": ["This run failed a check, so its figures are only in these notes, as calculated, and aren't given as values. The non-polar structure that was found is so distant that, without a firm path to it, it says little of the polar well.", "No polarisation or barrier is given. The reference is a non-polar structure halfway to the reversed crystal, but it has no gap, or one under 0.15 eV, in r²SCAN (whose gaps are usually too narrow). Each atom is taken straight to a nearby place of its kind in the reversed copy, so routes on which a group turns far, and most on which layers slide, aren't tried.", "Relaxed with its symmetry held, the reference has space group P-1, and came out 537 meV per atom above the crystal.", "With its own axes and origin, it has a = 5.163 Å, b = 5.509 Å, c = 6.557 Å, alpha = 108.8°, beta = 106.99° and gamma = 92.05°, with Cu at 1a (0, 0, 0), Cu at 1e (0.5, 0.5, 0), Zn at 1f (0.5, 0, 0.5), Si at 1g (0, 0.5, 0.5), Te at 1b (0, 0, 0.5), S at 1h (0.5, 0.5, 0.5) and S at 2i (0.1331, 0.6399, 0.8767).", "The reference lies so high that it says little of how firmly the crystal is polar, and no depth is given for the polar well.", "The search found only far references, which take a large shear, or a shift of over 1.2 Å for some atom or 0.56 Å as a root mean square. A real crystal may well not switch by so long a route."]}, "run_times": {"this_property": ["The learned potential PET-OMat, screening of polarisation-switching paths (8 atoms, 4 paths): 18 s on 4 vCPUs (Intel Xeon).", "r²SCAN relaxation, 2 runs (8 atoms): 10 s (72 k-points, 13 steps) and 20 s (245 k-points, 8 steps) on 16 vCPUs (AMD EPYC).", "r²SCAN single point (8 atoms, 560 k-points): 22 s on 16 vCPUs (Intel Xeon).", "Together these used 15 vCPU-minutes."]}}